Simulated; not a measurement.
{"formula": "La4Cu6MnS10", "space_group": "P-1", "property": "relaxed structure and ground state", "method": {"name": "PBE+U (U = 3.9 eV on Mn)", "program": "dft", "in_general": "The crystal is relaxed with density functional theory in a plane-wave PAW code, using PBE+U, with spin. That is PBE, a GGA functional, with Dudarev's U of 2.4 eV on V, 2.8 eV on Cr, 3.9 eV on Mn, 3.5 eV on Fe, 3.32 eV on Co, 6.2 eV on Ni, 4.38 eV on Mo and 6.2 eV on W. DFT starts from a learned potential's guess (PET-MAD or PET-OMat) where that lies near the starting structure, and from the starting structure too where the guess goes far. A few collinear magnetic orders are tried wherever a moment survives, and the relaxation keeps the starting symmetry unless such an order, or an order of the orbitals, lowers it. All this is at 0 K, for perfectly ordered crystals, without zero-point energy, spin–orbit coupling or long-range dispersion forces. Each U acts on the metal's d orbitals, made orthogonal to its neighbours' orbitals. The values are those that Wang et al. use (2021, Sci. Rep. 11, 15496), but we refitted V's, Cr's and Fe's to measured enthalpies, since theirs act on other orbitals and are too strong on these. With a U the d electrons can settle in several states. So where a magnetic ion's electrons have a choice of orbitals, or a magnet has little or no gap, the DFT code searches for the lowest state within the cell. Where its orbitals have less symmetry than the crystal, the atoms are free to follow.", "caveats": ["The U was chosen for oxides and halides. In our tests with r²SCAN and its own U on 17 magnetic insulators of Cr to Ni with S, Se or Te, the gaps missed the measured ones by 0.6 eV on average with that U, and by 0.7 without. Those of Cr and Mn stayed too narrow, and those of FePS₃, La₂Co₂O₃Se₂ and NiS₂ became about 1 eV too wide. It also gave gaps of about 1.5 eV to NiS, which is probably a metal (Panda et al., arXiv:1311.7443), and to FeS as it relaxed from NiS's structure, though its real form has 0.04 (quoted by Ricci and Bousquet, arXiv:1511.01327).", "The reference energies of O₂, F₂, Cl₂ and each metal with a U, and most values of U, were fitted to measured formation enthalpies, which may have included this crystal's."]}, "notes": ["The U was chosen for oxides and halides. In our tests with r²SCAN and its own U on 17 magnetic insulators of Cr to Ni with S, Se or Te, the gaps missed the measured ones by 0.6 eV on average with that U, and by 0.7 without. Those of Cr and Mn stayed too narrow, and those of FePS₃, La₂Co₂O₃Se₂ and NiS₂ became about 1 eV too wide. It also gave gaps of about 1.5 eV to NiS, which is probably a metal (Panda et al., arXiv:1311.7443), and to FeS as it relaxed from NiS's structure, though its real form has 0.04 (quoted by Ricci and Bousquet, arXiv:1511.01327)."], "caution": "Some of these results are doubtful; see the notes after them.", "structure": {"cell": {"a": 6.642, "b": 7.33, "c": 8.863, "alpha": 83.65, "beta": 74.28, "gamma": 89.81}, "sites": [["La", "2i", 0.2225, 0.4266, 0.671], ["La", "2i", 0.4394, 0.0892, 0.2529], ["Cu", "2i", 0.0594, 0.8378, 0.5498], ["Cu", "2i", 0.1647, 0.403, 0.0736], ["Cu", "2i", 0.2769, 0.7053, 0.1526], ["Mn", "1a", 0, 0, 0], ["S", "2i", 0.0306, 0.9118, 0.2843], ["S", "2i", 0.1791, 0.4058, 0.3322], ["S", "2i", 0.1848, 0.6905, 0.9157], ["S", "2i", 0.3723, 0.2058, 0.9244], ["S", "2i", 0.4123, 0.7706, 0.5001]], "relaxed_in": "PBE+U (U = 3.9 eV on Mn)", "starting_structure": "a measured one from the Crystallography Open Database", "before_relaxation": {"space_group": "P-1", "cell": {"a": 6.608, "b": 7.325, "c": 8.784, "alpha": 83.46, "beta": 74.4, "gamma": 90}, "sites": [["La", "2i", 0.2226, 0.4264, 0.6741], ["La", "2i", 0.4391, 0.0902, 0.2543], ["Cu", "2i", 0.0617, 0.8378, 0.5549], ["Cu", "2i", 0.1653, 0.4006, 0.0739], ["Cu", "2i", 0.2822, 0.6996, 0.1607], ["Mn", "1a", 0, 0, 0], ["S", "2i", 0.028, 0.9134, 0.2838], ["S", "2i", 0.182, 0.4085, 0.3344], ["S", "2i", 0.1878, 0.6903, 0.9166], ["S", "2i", 0.3669, 0.199, 0.9267], ["S", "2i", 0.4161, 0.7692, 0.4976]]}}, "values": {"volume_Å3_per_atom": 19.65, "density_g_per_cm3": 5.28, "formation_energy_eV_per_atom": -1.241, "band_gap_eV": 1.58, "least_direct_gap_eV": 1.6, "magnetic_order": "antiferromagnetic", "net_spin_moment_μB_per_formula_unit": 0.0, "largest_atomic_spin_moment_μB": 4.44}, "measured": ["Measured at an unlisted temperature: a = 6.608 Å, b = 7.325 Å, c = 8.784 Å, α = 83.46°, β = 74.40° and γ = 90.00° (Ijjaali et al., Journal of Solid State Chemistry 172, 127, 2003; COD 1531571). The relaxed volume is 1.5% larger. In the measured cell, the relaxed fractional coordinates put every atom within 0.10 Å of its measured place."], "notes_on_the_results": {"notes": ["Relaxed La₄Cu₆MnS₁₀: space group P-1, 21 atoms in the primitive cell, 19.65 Å³ per atom, 5.28 g/cm³", "Neighbours: La1 has 7 S at 2.90 to 3.11 Å and 4 Cu at 3.28 to 3.47 Å [1 more S at 3.93 Å]. La2 has 7 S at 2.89 to 3.09 Å and 4 Cu at 3.31 to 3.47 Å. Cu1 has 4 S at 2.33 to 2.45 Å, 1 Cu at 2.64 Å and 3 La (1 at 3.36, 1 at 3.37 and 1 at 3.47 Å) [CuS₄ tetrahedron, angles 101 to 116°]. Cu2 has 4 S at 2.27 to 2.40 Å, 1 Cu at 2.57 Å, 3 La (1 at 3.28, 1 at 3.45 and 1 at 3.47 Å) and 1 Mn at 3.34 Å [CuS₄ tetrahedron, angles 99 to 118°; 1 more Cu at 3.10 Å]. Cu3 has 4 S at 2.32 to 2.54 Å, 1 Cu at 2.57 Å, 1 Mn at 3.25 Å and 2 La at 3.31 and 3.35 Å [CuS₄ tetrahedron, angles 103 to 118°]. Mn has 6 S (2 at 2.59, 2 at 2.66 and 2 at 2.78 Å) [MnS₆ octahedron, angles 86 to 94°]. S1 has 3 Cu (1 at 2.38, 1 at 2.41 and 1 at 2.45 Å), 1 Mn at 2.59 Å and 2 La at 2.93 and 2.95 Å. S2 has 3 Cu (1 at 2.32, 1 at 2.35 and 1 at 2.54 Å) and 3 La (1 at 2.92, 1 at 2.94 and 1 at 3.11 Å). S3 has 3 Cu (1 at 2.35, 1 at 2.38 and 1 at 2.40 Å), 1 Mn at 2.66 Å and 2 La at 2.92 and 3.02 Å. S4 has 2 Cu at 2.27 and 2.32 Å (113° apart), 1 Mn at 2.78 Å and 3 La (1 at 2.89, 1 at 3.01 and 1 at 3.09 Å). S5 has 1 Cu at 2.33 Å and 4 La at 2.90 to 2.99 Å. The shortest La–Mn distance is 3.89 Å.", "Formation energy: −1.241 eV per atom, from double hcp La (space group P6_3/mmc), fcc Cu (space group Fm-3m), Mn's fitted energy and orthorhombic S₈ (space group Fddd).", "Magnetism: antiferromagnetic, with no net moment. Spins are parallel out to 6.64 Å, and opposed in all of the Mn–Mn pairs at 7.33 Å and in all at 8.86 Å. The spins form alternating (011) layers, 5.9 Å apart. The moments within atomic spheres, whose radii are about 0.4 of each atom's shortest bond and so grow with it, are Mn ±4.44 μB. With these spins parallel, the net moment is 5.00 μB per formula unit, which counts the spin outside the spheres too.", "This is the lowest state found from eight collinear starts. On the structure relaxed from parallel spins, rougher runs with fewer k-points give the states these energies in meV per Mn, by the share of Mn–Mn pairs that are opposed: this order (none at 6.64 Å, all at 7.33 Å and all at 8.86 Å), −1.4; none at 6.64 Å, all at 7.33 Å and none at 8.86 Å, −1.4; all at 6.64 Å, none at 7.33 Å and all at 8.86 Å, −1.2; all at 6.64 Å, all at 7.33 Å and none at 8.86 Å, −1.2; parallel, 0. With the full k-points, and relaxed only where that promised a gain, this state lies 1.2 meV per Mn below parallel spins. Relaxing this order promised next to no gain, so its structure is the one to which the parallel start relaxed. The list leaves out further states, from −1.1 up.", "Occupations of the d shells' natural orbitals, out of 1 for each spin, with U = 3.9 eV on Mn: Mn, majority 1.00 × 3, 0.99 × 2 and minority 0.12, 0.09, 0.04, 0.03 × 2.", "Band gap (PBE+U): 1.58 eV, indirect. The least direct gap is 1.60 eV. That is in the zone of the magnetic cell, which is twice as large as the crystal's primitive cell and folds its bands.", "The formation energy rests on energies that were fitted to oxides and halides. In our tests in r²SCAN+U such fitted energies missed the enthalpies of 11 chalcogenides and nitrides of Ti, Cr, Mn, Ce and uranium by 0.05 eV per atom on average. Several other such compounds missed by 0.25 to 0.8, and crystals like those get no formation energy here."], "on_the_method": {"caveats": ["The formation energy rests on energies that were fitted to oxides and halides. In our tests in r²SCAN+U such fitted energies missed the enthalpies of 11 chalcogenides and nitrides of Ti, Cr, Mn, Ce and uranium by 0.05 eV per atom on average."]}}, "run_times": {"this_calculation": ["The learned potential PET-OMat, first guess at the structure, which DFT may not use (21 atoms): 13 s on 4 vCPUs (AMD EPYC).", "PBE+U single point, 6 runs (21 atoms, spin-polarised): from 13 s (16 k-points, light settings) to 28 s (30 k-points) on 4 vCPUs (AMD EPYC), summing to 96 s.", "PBE+U single point, 10 runs (spin-polarised): from 10 s (42 atoms, 9 k-points, light settings) to 86 s (21 atoms, 120 k-points) on 16 vCPUs, summing to 5.6 min.", "PBE+U relaxation (21 atoms, 30 k-points, spin-polarised, 6 steps): 18 s on 16 vCPUs (AMD EPYC).", "PBE+U single point with band energies, 3 runs (42 atoms, 60 k-points, spin-polarised): from 70 s (bands at 15 k-points) to 3.0 min (bands at 36 k-points) on 16 vCPUs (AMD EPYC), summing to 6.9 min.", "Together these used 3.5 vCPU-hours."]}}